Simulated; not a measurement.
{"formula": "Li3PmTb2S6", "space_group": "C2/m", "property": "electric field gradients and quadrupole couplings", "method": {"name": "r²SCAN", "program": "our DFT code", "known_error": "In our tests on 74 crystals, 83 quadrupole couplings of various elements lay typically 10% from the measured ones, and within 25% four times in five, though small ones can be far off."}, "notes": ["The gradients are for atoms at rest. Vzz is the tensor's principal value of largest size. A coupling is the size of eQVzz/h, for the isotope's tabulated quadrupole moment Q (Stone, IAEA, INDC(NDS)-0833, 2021). A site's number counts its element's sites in the structure's order.", "Any hyperfine field from the 4f moments of Pm and Tb is left out.", "The remaining notes are on the crystal's structure and ground state.", "Pm and Tb are calculated as trivalent, with their 4f electrons held in the core, so those moments and levels are left out. Their PAW files are pslibrary's, regenerated with an added f projector that was set by agreement with VASP.", "The gap in r²SCAN is usually too narrow, but the 4f levels that are left out, above all Pr's and Tb's, can really lie inside a wide gap, and make the real one narrower still."], "values": {"sites": {"Li1": {"Vzz_1e21_V_per_m2": 0.032, "asymmetry": 0.72, "Vzz_axis": "at 76° to its shortest bond (to S)", "isotope": "7Li", "quadrupole_coupling_size_MHz": 0.031, "highest_NQR_line_MHz": 0.017}, "Li2": {"Vzz_1e21_V_per_m2": 0.026, "asymmetry": 0.08, "Vzz_axis": "at 63° to its shortest bond (to S)", "isotope": "7Li", "quadrupole_coupling_size_MHz": 0.025, "highest_NQR_line_MHz": 0.012}, "Pm": {"Vzz_1e21_V_per_m2": null}, "Tb": {"Vzz_1e21_V_per_m2": null}, "S1": {"Vzz_1e21_V_per_m2": -0.3, "asymmetry": 0.64, "isotope": "33S", "quadrupole_coupling_size_MHz": 0.5, "highest_NQR_line_MHz": 0.267}, "S2": {"Vzz_1e21_V_per_m2": -0.37, "asymmetry": 0.68, "isotope": "33S", "quadrupole_coupling_size_MHz": 0.622, "highest_NQR_line_MHz": 0.334}}}, "structure": {"cell": {"a": 6.857, "b": 11.881, "c": 6.597, "beta": 110.22}, "sites": [["Li", "2a", 0, 0, 0], ["Li", "4g", 0, 0.3296, 0], ["Pm", "2d", 0, 0.5, 0.5], ["Tb", "4h", 0, 0.1664, 0.5], ["S", "4i", 0.2443, 0, 0.7524], ["S", "8j", 0.2467, 0.1698, 0.2486]], "relaxed_in": "r²SCAN", "starting_structure": "a calculated one from the Alexandria database"}, "ground_state": {"method": "r²SCAN", "program": "our DFT code", "energy_above_hull_meV_per_atom": 3, "magnetic_order_without_4f_moments": "none"}, "notes_on_the_results": {"notes": ["In 10²¹ V/m², Vzz comes out as +3.12 (asymmetry 0.05) at Pm and +1.78 (asymmetry 0.05) at Tb. That isn't given as a value, since the 4f electrons are frozen as a round shell, which leaves out their own gradient."]}, "run_times": {"this_property": ["Our DFT code, r²SCAN single point with electric field gradients (12 atoms, 180 k-points): 24 s on 4 vCPUs (Intel Xeon)."]}}